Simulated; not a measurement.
{"formula": "ScPtAl5", "space_group": "P4/mmm", "property": "Bader charges", "method": {"name": "r²SCAN, with Bader's analysis of the density", "program": "our DFT code", "known_error": "In our tests on over 100 crystals, our DFT code's and VASP's mean charges of an element differed by 0.01 e in the median, and by about 0.3 e at most, in perchlorates, where our DFT code's match a calculation with all the electrons."}, "notes": ["Sites are numbered by element in the order of the structure's list, and are given only where an element's atoms differ by 0.05 e or more.", "A Bader charge is not an oxidation state: in a salt it's usually smaller, and in an alloy it also counts how the atoms share the space.", "Our own script averages the atoms' charges, and gives any maximum of the density on a bond between two like atoms of a non-metal or metalloid to those atoms.", "Electrons between the atoms, as in an electride, count as an atom's unless the density has a maximum there.", "The values leave out spin–orbit coupling."], "structure": {"cell": {"a": 4.228, "c": 6.721}, "sites": [["Sc", "1a", 0, 0, 0], ["Pt", "1b", 0, 0, 0.5], ["Al", "1c", 0.5, 0.5, 0], ["Al", "4i", 0, 0.5, 0.2912]], "relaxed_in": "r²SCAN", "starting_structure": "a calculated one from the Alexandria database"}, "values": {"mean_charges_e": {"Sc": 1.3, "Pt": -4.59, "Al": 0.66}, "charges_of_unlike_sites_e": {"Al1": -0.36, "Al2": 0.91}, "mean_basin_volumes_Å3": {"Sc": 11.6, "Pt": 38.9, "Al": 13.9}}, "ground_state": {"method": "r²SCAN", "program": "our DFT code", "energy_above_hull_meV_per_atom": 37, "magnetic_order": "none"}, "run_times": {"this_property": ["Our DFT code, r²SCAN single point with Bader charges (7 atoms, 720 k-points): 14 s on 4 vCPUs (AMD EPYC)."]}}